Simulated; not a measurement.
{"step": "SiI* + H* → HI* + Si*", "face": "CoSi₂(111)", "about": "Part of a network of reactions for the thermal atomic layer deposition of CoSi2 on itself. The slab was cut from the crystal at rev-vdW-DF2's lattice (a = 5.349 Å), and is 10.7 Å thick, with its lowest 50% of atoms held and Si outermost. In rev-vdW-DF2 it had the lowest surface energy of 18 endings of 9 low-index faces that aren't polar, each in its smallest cell, at chemical potentials midway between those of the film's equilibria with its two neighbouring solids. In rev-vdW-DF2's tests of this slab with Cl, CO and an adatom, a finer k-mesh than the energies' moved an energy of adsorption by up to 0.02 eV (1.6%), a wider cell (where the site was the same) by 0.01 eV (1.2%), and more held layers by 0.09 eV (7.5%), where the percentages are of those energies' mean size.", "method": "Plane-wave PAW DFT in our DFT code. rev-vdW-DF2 made the structures and vibrations, from starts that learned potentials proposed, and r²SCAN+rVV10, optB88-vdW and RPBE are single points on those structures. optB88-vdW is close kin to rev-vdW-DF2, so their agreement shows little, and RPBE has no dispersion, so it binds large fragments too weakly. A star marks what is adsorbed. Each fragment is alone in its cell on a clean face, where a film that grows is crowded and rough. Energies are electronic, with no zero-point energy unless they say so. The slab is Co36Si72, with its lowest 54 atoms held, in a cell of 1.12 nm² by 27.5 Å, with a dipole correction. Its k-mesh is 2×2 shifted for structures and 3×3 shifted for energies, which are extrapolated from a Gaussian smearing of 0.2 eV. Each energy had a search for lower electronic states. rev-vdW-DF2's also tested for a magnet, and the other methods have spin only where it found one. Reactants and products are each at their lowest found, and apart, from runs that aren't among those timed here.", "search": "The learned potential PET-MAD began 36 scans and 80 guesses with the bonds half made, and refined the lowest.", "known_errors": ["Against 9 binding energies of H, O and small molecules on Ru, Rh and Ir, derived from measurements, the mean absolute error was 0.33 eV (29% of the mean size) in rev-vdW-DF2, 0.49 (43%) in r²SCAN+rVV10, 0.33 (29%) in optB88-vdW and 0.29 (25%) in RPBE. In rev-vdW-DF2, all of them were too strong. RPBE's error is mostly that of NH₃ and two alkanes, which it binds too weakly or not at all. In rev-vdW-DF2, 7 differences between them of over 0.2 eV (0.61 on average) were 25% off, and 100% had the right sign. So rev-vdW-DF2 missed our pass mark (0.2 eV and 25%, with differences under 50% off and 85% right in sign). Trends between faces are barely tested. No measured case had a halogen, a precursor or a large ligand, or was on Mo or a compound.", "A random 162 steps were searched again on PET-MAD alone, about three times as hard and from another seed. In rev-vdW-DF2 its top was over 0.1 eV lower (about 14% of a typical barrier) in 24, and that much higher in 11. Only 10 of the lower ones were converged saddles that lead to the products, and those were at most 0.5 eV lower.", "As a test of the program alone, VASP made r²SCAN+rVV10 single points on the same structures for 1099 steps of smaller fragments without spin. Its barriers differed from our DFT code's by a mean 0.004 eV (0.6% of their mean size), and by at most 0.03."], "outcome": "Its barrier is unknown, which doesn't show that the step is slow. The search with the potential found no path from these reactants to these products.", "reaction_energy_eV": {"rev-vdW-DF2": 1.32, "r²SCAN+rVV10": 1.75, "optB88-vdW": 1.23, "RPBE": 1.39, "range": "0.52 eV, 37% of their mean size (0.52 eV without RPBE)", "signs": "agree"}, "run_times": ["a search for a fragment's poses with the learned potential PET-MAD (110 atoms): 254 s on 16 vCPUs (AMD EPYC).", "a search for a step's saddles with the learned potential PET-MAD (111 atoms): 5,894 s on 16 vCPUs (AMD EPYC)."]}